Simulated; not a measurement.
{"formula": "Ni14PtAl", "space_group": "Amm2", "property": "magnetocrystalline anisotropy and orbital moments", "method": {"name": "r²SCAN with spin–orbit coupling, in the projected form, by second variation, summed by tetrahedra, without the spins' canting", "program": "dft", "known_error": "On 20 ferromagnetic metals in our tests, given their measured structures and orders, it had the measured easy direction for 16 and the anisotropy constant within a factor of two for 10, but another order can reverse its sign. r²SCAN has no unique form for spins that can tilt. On 60 random magnets with small cells, in the DFT code but with smearing, older PAW data and coarser k-meshes, the spin–orbit part in its multicollinear form, which we trust less, differed from the projected form's by a median of 21%, and had the other sign for 6."}, "notes": ["The anisotropy field is 2K/M, the magnetic hardness is √(K/μ₀M²), and the bound on the energy product is for a coercivity as large as that field.", "With so heavy an element, second variation can be a third off a self-consistent result.", "The anisotropy is for 0 K, and includes the dipolar energy. We haven't tested the orbital moments against measurements.", "An element's sites are numbered as they come in the structure.", "The remaining notes are on the crystal's structure and ground state.", "r²SCAN can give a metal moments that are too large, or that the real one lacks, and can choose the wrong order."], "structure": {"cell": {"a": 8.168, "b": 4.984, "c": 8.681}, "sites": [["Ni", "2a", 0, 0, -0.0002], ["Ni", "2a", 0, 0, 0.5], ["Ni", "4c", 0.2439, 0, 0.6631], ["Ni", "4c", 0.2469, 0, 0.1657], ["Ni", "4d", 0, 0.2504, 0.249], ["Ni", "4e", 0.5, 0.25, 0.5822], ["Ni", "8f", 0.2428, 0.2466, 0.4169], ["Pt", "2b", 0.5, 0, 0.831], ["Al", "2b", 0.5, 0, 0.3326]], "relaxed_in": "r²SCAN", "starting_structure": "a calculated one from the Alexandria database"}, "values": {"anisotropy_constant_MJ_per_m3": 0.3, "anisotropy_energy_meV_per_magnetic_atom": 0.024, "easy_axis": "c", "hard_axis": "b", "direction_is_clear_of_the_k_point_error": true, "anisotropy_field_T": 1.2, "magnetic_hardness_parameter": 0.96, "bound_on_the_energy_product_kJ_per_m3": 81, "spin_magnetisation_T": 0.64, "orbital_moments_μB": {"spins along c": {"Ni1": 0.059, "Ni2": 0.041, "Ni3": 0.057, "Ni4": 0.049, "Ni5": 0.05, "Ni6": 0.038, "Ni7": 0.042, "Pt": 0.042, "Al": -0.003}, "spins along a": {"Ni1": 0.05, "Ni2": 0.042, "Ni3": 0.059, "Ni4": 0.053, "Ni5": 0.053, "Ni6": 0.017, "Ni7": 0.047, "Pt": 0.043, "Al": 0.0}}}, "ground_state": {"method": "r²SCAN", "program": "dft", "energy_above_hull_meV_per_atom": 50, "magnetic_order": "ferromagnetic"}, "notes_on_the_results": {"notes": ["Spin–orbit coupling is added to the collinear state by second variation. In r²SCAN the spin moments within atomic spheres are Ni1 0.82, Ni2 0.78, Ni3 0.82, Ni4 0.77, Ni5 0.82, Ni6 0.54, Ni7 0.75, Pt 0.20, Al −0.04 μB.", "The easiest direction is c. Spins along a cost 0.0235 meV per magnetic atom more, and along b, the hardest, 0.0796. The barrier between the first two is K = 0.298 MJ/m³, to within about 0.067 from the k-points and how they are summed.", "In meV per magnetic atom, the energy along a less that along c is made of +0.0172 from spin–orbit coupling in second variation with smearing, +0.0053 from removing the smearing and +0.0010 from the dipolar fields between the atoms (without a sample's shape). Half the change in each element's spin–orbit energy is Ni +0.0323, Pt −0.0113, Al −0.0003. That splits what two elements cause together equally between them, and would add up to the first part if second order were exact.", "Orbital moments are means over a site's atoms, projected on orthogonalised (Löwdin) atomic orbitals, in second variation, and positive where parallel to the atom's spin.", "The dipolar part is summed over the spin density of the run without spin–orbit coupling. It leaves out each atom's field on itself, taking an atom to be all the points that lie nearest to it.", "In its projected form, r²SCAN sees the spin density only along the direction that is being tested, so a tilt of the spins away from that direction has no exchange field. Symmetry lets the spins cant when they lie along some of these directions. The projected form leaves out the energy of that canting, which can exceed the whole anisotropy, and reverse its sign.", "The finest k-mesh has 6,912 points. The directions' energies are summed on it by tetrahedra, which have no smearing but converge more slowly with the k-mesh. The density, the spin and orbital moments and the elements' shares have a Gaussian smearing of 0.1 eV. The PAW data and the cutoff, of 627 eV, are the defaults of the DFT code."]}, "run_times": {"this_property": ["r²SCAN single point (16 atoms, 256 k-points, spin-polarised): 90 s on 8 vCPUs (Intel Xeon).", "NumPy and SciPy, dipolar sum over the spin density: 7 s on 8 vCPUs (Intel Xeon).", "r²SCAN single point with force-theorem magnetic anisotropy, continued from the converged state, 2 runs (16 atoms, 256 k-points, spin-polarised): 12 min (2,048-point k-mesh for the non-self-consistent bands) and 30 min (6,912-point k-mesh for the non-self-consistent bands) on 8 vCPUs (Intel Xeon).", "Together these used 5.9 vCPU-hours."]}}